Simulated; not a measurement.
{"molecule": "Ag(O2CH)", "what": "How (formato)silver ionises, takes up an electron and breaks into ions, in the gas", "formula": "CHAgO2", "ligands": {"O2CH": "formato"}, "about": "Each species is calculated as one molecule in vacuum, in its lowest form found. Molecules are chosen to fill series, and some have never been made.", "series": ["The ions of M(O2CH), in the gas", "The ions of AgX, in the gas", "Ions by the loss of O2CH from M(O2CH), in the gas", "Ions by the loss of X from AgX, in the gas"], "method": {"program": "PySCF 2.15.1, with density fitting. Our own code converges most of its orbitals, by direct minimisation, moves the atoms, and does some of its sums in a faster order.", "structures": "Relaxed in ωB97X-D3(BJ) and def2-TZVP (def2-SVP on C and H past 12 atoms), with core potentials beyond Kr, and with diffuse s and p functions for an anion. Differences of its forces gave the harmonic vibrations. Hirshfeld's charges and spins rest on spherical, spin-restricted Hartree–Fock atoms in their ground configurations, with fractional fillings.", "search": "A neutral's shapes, conformers and spins were searched with the learned potential OrbMol-v2, and then with DFT. Each ion was relaxed in its likely spins, first in def2-SVP, from the neutral's structure, from forms that the potential proposed and, with up to 8 atoms, from stretched and bent ones. It's the lowest form that any start reached, even if its bonds changed. Other isomers weren't searched for, and may lie lower.", "energies": "Differences of single points on those structures, with all electrons and scalar relativity (X2C), in x2c-TZVPPall with diffuse s, p and d functions (on H, x2c-TZVPall with a diffuse s). Each electronic state is the lowest found in ωB97X-D3(BJ), and the other methods start from it. Open shells are unrestricted, and so is a singlet where that was found to lower it. The main method is ωB97M-V, whose VV10 term is added after convergence, and B2GP-PLYP is a double hybrid. Each species has the spin that is lowest in ωB97M-V, unless all three other functionals put another lower. PBE0, and r²SCAN more so, tend to spread a hole or an extra electron too widely, which makes such ions too stable. An anion counts only if it holds its electron, in ωB97M-V and at its own structure, since the energy of one that doesn't depends on the basis.", "CCSD(T)": "On BHandHLYP's determinant of the same state, in x2c-QZVPPall with diffuse s to f functions (on H, x2c-TZVPPall with diffuse s and p). The empty orbitals are cut to the natural ones with fillings over about 10⁻⁴, and MP2 adds the rest. The valence is correlated, with the outer core of groups 1 to 12 and the filled d shell of groups 13 and 14. It isn't extrapolated to a complete basis.", "shared_terms": "Every method's value includes the same spin–orbit shift, from two-component X2C with Boettger's screening, in a split-valence basis, with 30% exact and 70% non-collinear Slater exchange, whose spin part is scaled where a transition metal's spin would otherwise change. In tests that scaling itself lowered a state by up to 0.14 eV (2% of an ionisation energy), and which states had it isn't recorded. The shift can also miss much of a degenerate level's lowering, which matters most in small radicals of heavy metals. Adiabatic values and thresholds are for 0 K, with the same unscaled zero-point energies. Vertical ones have none. An affinity is positive where the anion lies below the neutral.", "neutrals_whose_search_was_refined_in_PBE0-D3(BJ)_in_dft": ["O2CH"]}, "checks_against_measurements": ["On 24 measured vertical ionisation energies of transition metals' compounds (d⁰ and d¹⁰ halides and oxides, metallocenes and two carbonyls), ωB97M-V is off by a mean of 0.22 eV (2.3%), which passes the limit of 5% that was set beforehand, as do its trends. It had no case like this one, so this counts as unchecked.", "On 23 measured adiabatic ionisation energies of transition metals' compounds (small oxides, carbonyls, Cp compounds and three monofluorides), ωB97M-V is off by a mean of 0.22 eV (2.9%), which passes the limit of 5% that was set beforehand, as do its trends. It had no case like this one, so this counts as unchecked.", "On 36 measured adiabatic electron affinities of transition metals' compounds (mostly oxides and carbonyls, with only two halides), ωB97M-V is off by a mean of 0.20 eV (9.8%), which passes the limit of 12% that was set beforehand, as do its trends. It had no case like this one, so this counts as unchecked.", "On 14 measured vertical detachment energies (two thirds of them of metal halides' closed-shell anions), ωB97M-V is off by a mean of 0.13 eV (2.7%), but that is too few to judge. It gave no value for 1 more. Its mean signed error is -2.0%, and its largest is 0.22 eV. Its differences between related molecules are 17% off, and 5 of the 5 that are clearly not zero have the right sign. The other methods' mean errors are PBE0-D3(BJ) 11.1% on 14, r²SCAN-D4 15.0% on 14, B2GP-PLYP-D3(BJ) 5.4% on 14, CCSD(T) 1.2% on 14.", "On 16 measured thresholds of dissociative ionisation (of halomethanes, three hydrides and three carbonyls), ωB97M-V is off by a mean of 0.25 eV (2.1%), which passes the limit of 3% that was set beforehand, as do its trends. It had no case like this one, so this counts as unchecked.", "Vertical affinities and the other thresholds have no check of their own."], "check_of_the_search": "120 of these molecules, of up to 25 atoms, were drawn at random and calculated again from other starts, with twice the search. Of 63 main-group ones, 59 kept their ionisation energies and adiabatic affinity within 0.05 eV (about 0.5% of an ionisation energy), and in 1 a value changed by over 0.2 eV or only one search found the ion. Of 57 with a transition metal, 54 kept their ionisation energies and adiabatic affinity within 0.05 eV (about 0.5% of an ionisation energy), and in none a value changed by over 0.2 eV or only one search found the ion.", "check_in_a_second_code": "Psi4 1.11 repeated ωB97M-V's single points for 56 small molecules drawn at random, from its own first guess and with no search for the electronic state. Of 99 adiabatic ionisation energies and affinities, 88 agree within 0.02 eV (about 0.2% of an ionisation energy, or 1% of an affinity), and 9 differ by over 0.1 eV. In 8 of those Psi4's total energies are the higher, as they would be if it stopped in a higher state. The median difference is 0.3 meV. ", "ionisation": {"vertical_ionisation_energy": {"eV": {"ωB97M-V": 9.74, "PBE0-D3(BJ)": 9.56, "r²SCAN-D4": 9.37, "B2GP-PLYP-D3(BJ)": 9.73, "CCSD(T)": 9.79}, "agreement": "They agree on its sign, and span 0.42 eV (4% of ωB97M-V's).", "of_which_eV": {"spin–orbit": 0.0}}, "adiabatic_ionisation_energy": {"eV": {"ωB97M-V": 9.35, "PBE0-D3(BJ)": 9.23, "r²SCAN-D4": 9.14, "B2GP-PLYP-D3(BJ)": 9.33, "CCSD(T)": 9.41}, "agreement": "They agree on its sign, and span 0.27 eV (3% of ωB97M-V's).", "of_which_eV": {"zero-point": -0.05, "spin–orbit": 0.0}}, "the_ion's_relaxation_from_the_neutral's_structure_in_ωB97M-V_eV": -0.35, "the_orbital_that_is_emptied_in_ωB97M-V": {"percent_on": {"O 2p": 84, "Ag 4d": 14}, "rms_radius_Å": 1.6, "without_that_electron_it_is_a": "doublet"}}, "attachment": {"vertical_electron_affinity": {"eV": {"ωB97M-V": 1.04, "PBE0-D3(BJ)": 1.2, "r²SCAN-D4": 1.31, "B2GP-PLYP-D3(BJ)": 1.17, "CCSD(T)": 1.21}, "agreement": "They agree on its sign, and span 0.27 eV (26% of ωB97M-V's).", "of_which_eV": {"spin–orbit": 0.0}}, "adiabatic_electron_affinity": {"eV": {"ωB97M-V": 1.22, "PBE0-D3(BJ)": 1.39, "r²SCAN-D4": 1.47, "B2GP-PLYP-D3(BJ)": 1.36, "CCSD(T)": 1.34}, "agreement": "They agree on its sign, and span 0.25 eV (20% of ωB97M-V's).", "of_which_eV": {"zero-point": 0.03, "spin–orbit": 0.0}}, "anion's_vertical_detachment_energy": {"eV": {"ωB97M-V": 1.48, "PBE0-D3(BJ)": 1.63, "r²SCAN-D4": 1.72, "B2GP-PLYP-D3(BJ)": 1.63, "CCSD(T)": 1.66}, "agreement": "They agree on its sign, and span 0.24 eV (16% of ωB97M-V's).", "of_which_eV": {"spin–orbit": 0.0}}, "the_ion's_relaxation_from_the_neutral's_structure_in_ωB97M-V_eV": -0.14, "the_extra_electron's_orbital_in_the_relaxed_anion_in_ωB97M-V": {"percent_on": {"Ag 5s": 78, "O 2p": 6, "beyond the free atoms' filled and partly filled shells": 13}, "rms_radius_Å": 2.3, "without_that_electron_it_is_a": "singlet"}}, "breaking": {"a_threshold_is": "The least energy that an electron has to bring, for two parts at rest in their lowest forms. An ion can appear later than that, since no barrier or rate of breaking is calculated, and attachment happens only at the molecule's resonances, which aren't calculated either. A negative threshold means that the step gives out energy. To break a bond into neutrals or an ion pair, an electron usually has to excite the molecule first, which can take several eV more than the energy given. Only the breaks that are listed were calculated, and another, such as one within a ligand or the loss of H2 or HX, may need less.", "breaks": [{"parts": [{"species": "Ag", "name": "silver atom", "spins": {"Ag": "doublet", "Ag⁺": "singlet", "Ag⁻": "singlet"}, "in_ωB97M-V_eV": {"adiabatic ionisation energy": 7.26, "adiabatic electron affinity": 1.09}}, {"species": "O2CH", "name": "the neutral radical of the formato ligand", "spins": {"O2CH": "doublet", "O2CH⁺": "singlet", "O2CH⁻": "singlet"}, "in_ωB97M-V_eV": {"adiabatic ionisation energy, to O2CH⁺ (rearranged)": 7.45, "adiabatic electron affinity": 3.5}, "notes": ["O2CH⁺ has 1 stretched or broken C–H bond (1.91 Å) and 1 new O–H contact at a bonding distance (0.99 Å).", "In the search's def2-SVP, the lowest form with the neutral's bonds is a triplet 4.2 eV higher, which may not be a minimum."]}], "thresholds": [{"bond dissociation energy at 0 K": "Ag(O2CH) → Ag + O2CH", "eV": {"ωB97M-V": 3.29, "PBE0-D3(BJ)": 2.87, "r²SCAN-D4": 2.85, "B2GP-PLYP-D3(BJ)": 3.2, "CCSD(T)": 3.23}, "agreement": "They agree on its sign, and span 0.44 eV (13% of ωB97M-V's).", "of_which_eV": {"zero-point": -0.13, "spin–orbit": 0.0}}, {"dissociative ionisation": "e⁻ + Ag(O2CH) → Ag⁺ + O2CH + 2 e⁻", "eV": {"ωB97M-V": 10.55, "PBE0-D3(BJ)": 10.51, "r²SCAN-D4": 10.64, "B2GP-PLYP-D3(BJ)": 10.76, "CCSD(T)": 10.79}, "agreement": "They agree on its sign, and span 0.28 eV (3% of ωB97M-V's).", "of_which_eV": {"zero-point": -0.13, "spin–orbit": 0.0}, "dissociation_energy_of_Ag(O2CH)⁺_into_these_in_ωB97M-V_eV": 1.2}, {"dissociative ionisation": "e⁻ + Ag(O2CH) → Ag + O2CH⁺ (rearranged) + 2 e⁻", "eV": {"ωB97M-V": 10.73, "PBE0-D3(BJ)": 10.52, "r²SCAN-D4": 10.66, "B2GP-PLYP-D3(BJ)": 10.56, "CCSD(T)": 10.65}, "agreement": "They agree on its sign, and span 0.21 eV (2% of ωB97M-V's).", "of_which_eV": {"zero-point": -0.03, "spin–orbit": 0.0}, "dissociation_energy_of_Ag(O2CH)⁺_into_these_in_ωB97M-V_eV": 1.38}, {"dissociative attachment": "e⁻ + Ag(O2CH) → Ag⁻ + O2CH", "eV": {"ωB97M-V": 2.2, "PBE0-D3(BJ)": 1.75, "r²SCAN-D4": 1.63, "B2GP-PLYP-D3(BJ)": 2.05, "CCSD(T)": 1.95}, "agreement": "They agree on its sign, and span 0.57 eV (26% of ωB97M-V's).", "of_which_eV": {"zero-point": -0.13, "spin–orbit": 0.0}, "dissociation_energy_of_Ag(O2CH)⁻_into_these_in_ωB97M-V_eV": 3.42}, {"dissociative attachment": "e⁻ + Ag(O2CH) → Ag + O2CH⁻", "eV": {"ωB97M-V": -0.21, "PBE0-D3(BJ)": -0.46, "r²SCAN-D4": -0.35, "B2GP-PLYP-D3(BJ)": -0.41, "CCSD(T)": -0.34}, "agreement": "They agree on its sign, and span 0.25 eV (119% of ωB97M-V's).", "of_which_eV": {"zero-point": -0.07, "spin–orbit": 0.0}, "dissociation_energy_of_Ag(O2CH)⁻_into_these_in_ωB97M-V_eV": 1.01}, {"ion pair": "e⁻ + Ag(O2CH) → Ag⁺ + O2CH⁻ + e⁻", "eV": {"ωB97M-V": 7.06, "PBE0-D3(BJ)": 7.17, "r²SCAN-D4": 7.44, "B2GP-PLYP-D3(BJ)": 7.15, "CCSD(T)": 7.21}, "agreement": "They agree on its sign, and span 0.38 eV (5% of ωB97M-V's).", "of_which_eV": {"zero-point": -0.07, "spin–orbit": 0.0}}]}], "notes": ["In ωB97M-V the lowest dissociative ionisation here is e⁻ + Ag(O2CH) → Ag⁺ + O2CH + 2 e⁻, at 10.55 eV. Another is lower in B2GP-PLYP-D3(BJ) and CCSD(T).", "In ωB97M-V the lowest dissociative attachment here is e⁻ + Ag(O2CH) → Ag + O2CH⁻, at -0.21 eV. It's the lowest in the other methods too."]}, "structures": [{"species": "Ag(O2CH)", "spin": "singlet", "spins_relaxed": ["singlet", "triplet"], "starts_relaxed": {"by the learned potential": 30, "by DFT": 10}, "in_ωB97X-D3(BJ)": {"parts": [{"part": "Ag", "count": 1, "Hirshfeld_charge_e": 0.52}, {"part": "O2CH", "count": 1, "distances_Å": {"Ag–O": [2.302, 2.303]}, "Hirshfeld_charge_e": -0.52}], "angles_degrees": {"O–Ag–O": [58]}, "zero_point_energy_eV": 0.623, "harmonic_wavenumbers_cm⁻¹": "167 298 310 814 1079 1339 1400 1618 3032", "atoms_Å": "Ag 0.000 0.000 0.000; O -0.433 -1.962 1.123; C -0.662 -1.286 2.158; O -0.593 -0.032 2.225; H -0.944 -1.832 3.073"}}, {"species": "Ag(O2CH)⁺", "spin": "doublet", "⟨S²⟩_in_ωB97M-V": 0.76, "starts_relaxed": {"by the learned potential": 18, "by DFT": 3}, "in_ωB97X-D3(BJ)": {"parts": [{"part": "Ag", "count": 1, "Hirshfeld_charge_e": 0.77, "Hirshfeld_spin": 0.03}, {"part": "O2CH", "count": 1, "distances_Å": {"Ag–O": [2.372, 2.372]}, "Hirshfeld_charge_e": 0.24, "Hirshfeld_spin": 0.97}], "angles_degrees": {"O–Ag–O": [52]}, "zero_point_energy_eV": 0.578, "harmonic_wavenumbers_cm⁻¹": "121 148 250 712 1048 1071 1282 1504 3180", "atoms_Å": "Ag 0.000 0.000 0.000; O -0.503 -1.947 1.259; C -0.757 -1.409 2.368; O -0.630 -0.160 2.282; H -1.046 -1.948 3.273"}}, {"species": "Ag(O2CH)⁻", "spin": "doublet", "⟨S²⟩_in_ωB97M-V": 0.75, "starts_relaxed": {"by the learned potential": 14, "by DFT": 4}, "in_ωB97X-D3(BJ)": {"parts": [{"part": "Ag", "count": 1, "Hirshfeld_charge_e": -0.26, "Hirshfeld_spin": 0.94}, {"part": "O2CH", "count": 1, "distances_Å": {"Ag–O": [2.534, 2.569]}, "Hirshfeld_charge_e": -0.74, "Hirshfeld_spin": 0.06}], "angles_degrees": {"O–Ag–O": [52]}, "zero_point_energy_eV": 0.59, "harmonic_wavenumbers_cm⁻¹": "50 159 202 778 1072 1367 1395 1657 2833", "atoms_Å": "Ag 0.000 0.000 0.000; O -0.533 -2.079 1.347; C -0.752 -1.387 2.368; O -0.676 -0.144 2.475; H -1.048 -1.948 3.289"}}], "run_times": ["search over shapes, conformers and spins, with the learned potential OrbMol-v2 (5 atoms): 15 s on 4 vCPUs (AMD EPYC).", "ωB97X-D3(BJ) relaxations of a neutral species, with its vibrations, and its single points in four functionals and with spin–orbit coupling, and its ions at that structure, its Hartree–Fock orbitals and its dipole in small fields, in PySCF, 3 runs (1 to 5 atoms): 47 to 547 s each on 4 vCPUs (AMD EPYC).", "CCSD(T) in a quadruple-zeta basis, in PySCF, 6 runs (5 atoms): 81 to 603 s each on 16 vCPUs (AMD EPYC, Intel Xeon).", "search over the ions' shapes, conformers and spins, with the learned potential OrbMol-v2, 2 runs (4 to 5 atoms): 16 to 30 s each on 4 vCPUs (AMD EPYC).", "ωB97X-D3(BJ) relaxations of a cation, with its vibrations, and its single points in four functionals and with spin–orbit coupling, in PySCF, 3 runs (1 to 5 atoms): 18 to 350 s each on 4 vCPUs (AMD EPYC).", "ωB97X-D3(BJ) relaxations of an anion, with its vibrations, and its single points in four functionals and with spin–orbit coupling, in PySCF, 3 runs (1 to 5 atoms): 31 to 434 s each on 4 vCPUs (AMD EPYC).", "CCSD(T) in a quadruple-zeta basis, in PySCF, 6 runs (1 to 4 atoms): 10 to 82 s each on 4 vCPUs (AMD EPYC)."]}